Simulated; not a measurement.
{"fragment": "AlI3", "formula": "AlI3", "covered_by": "I*, 9 in the cell, or 6.4 a nm²", "face": "Al₃Ti(110)", "about": "Part of a network of reactions for the thermal atomic layer deposition of Al3Ti on itself. The slab was cut from the crystal at rev-vdW-DF2's lattice (a = 3.833, c = 8.610 Å), and is 8.1 Å thick, with its lowest 57% of atoms held and Al outermost. In rev-vdW-DF2 it had the lowest surface energy of 23 endings of 9 low-index faces that aren't polar, each in its smallest cell, at chemical potentials midway between those of the film's equilibria with its two neighbouring solids. In rev-vdW-DF2's tests of this slab with Cl, CO and an adatom, a finer k-mesh than the energies' moved an energy of adsorption by up to 0.03 eV (1.9%), a wider cell (where the site was the same) by 0.007 eV (0.5%), and more held layers by 0.07 eV (4.5%), where the percentages are of those energies' mean size.", "method": "Plane-wave PAW DFT in our DFT code. rev-vdW-DF2 made the structures and vibrations, from starts that learned potentials proposed, and r²SCAN+rVV10, optB88-vdW and RPBE are single points on those structures. optB88-vdW is close kin to rev-vdW-DF2, so their agreement shows little. RPBE has no dispersion, so it binds large fragments too weakly, to the slab and to each other. A star marks what is adsorbed. Energies are electronic, with no zero-point energy unless they say so. PET-MAD ran with D3 dispersion. The slab is Al66Ti18, with its lowest 48 atoms held, in a cell of 1.40 nm² by 30 Å, with a dipole correction. Its k-mesh is 2×2 shifted for structures and 3×3 shifted for energies, which are extrapolated from a Gaussian smearing of 0.2 eV. Each energy had a search for lower electronic states. rev-vdW-DF2's also tested for a magnet, and the other methods have spin only where it found one. In a bond or a structure the slab's atoms are marked (s) and the layer's (l), and z is from the slab's highest atom under the layer alone. Atoms count as bonded within 1.22 times the sum of their covalent radii plus 0.1 Å, and hollows of different stacking aren't told apart. Wavenumbers are with the slab held still, so by the reduced mass the stretch of a bond to one of its atoms is too low, by up to about half where that atom is much the lighter. The layer is held still too, so the stretch of a heavy atom's bond to one of its light atoms can be several times too low. The layer's copies are spectators, and whatever the equation names is added to them. Every structure has that same count, which stay whole on the slab but are arranged anew, and its energy is taken against the layer alone, as its own search arranged it, which needn't be the lowest way. What is added can squeeze the spectators into the rest of a small cell, which can cost more than on a wide face at this coverage. Only a metal atom that is added, bare or in a complex, may bond to spectators, and not if one of its ligands is their like. Any other bond to one counts as another species, and so as another step. Whether such a layer would form, or last at a process's temperature, isn't tested here.", "the_layer_alone_in_rev-vdW-DF2": {"copies_by_their_bonds": {"I to 1 Al": 3, "I to 1 Al and 1 Ti": 2, "I to 2 Al and 1 Ti": 2, "I to 2 Al": 2}}, "known_errors": ["Against 9 binding energies of H, O and small molecules on Ru, Rh and Ir, derived from measurements, the mean absolute error was 0.33 eV (29% of the mean size) in rev-vdW-DF2, 0.49 (43%) in r²SCAN+rVV10, 0.33 (29%) in optB88-vdW and 0.29 (25%) in RPBE. In rev-vdW-DF2, all of them were too strong. RPBE's error is mostly that of NH₃ and two alkanes, which it binds too weakly or not at all. In rev-vdW-DF2, 7 differences between them of over 0.2 eV (0.61 on average) were 25% off, and 100% had the right sign. So rev-vdW-DF2 missed our pass mark (0.2 eV and 25%, with differences under 50% off and 85% right in sign). Trends between faces are barely tested. No measured case had a halogen, a precursor or a large ligand, or was on Mo or a compound.", "In all 26 whole reactions that were checked against tabulated enthalpies (of metal halides, carbonyls and RuO₄), all four methods put the way from the gaseous precursor to the film too far uphill, by a mean 1.6 to 1.9 eV a molecule (47% to 57% of the mean size). Their spread doesn't show this error, and how it's shared among the steps is unknown.", "That check is of clean faces. Among spectators only two values were checked, water's binding among O on Ru and CO's barrier to burning among O on Rh (with 0.44 of a layer, against the measured 0.5), and the mean absolute error was 0.18 eV (20% of the mean size) in rev-vdW-DF2, 0.33 (37%) in r²SCAN+rVV10, 0.18 (21%) in optB88-vdW and 0.27 (30%) in RPBE. These are too few for a pass.", "A lower arrangement may exist. A fragment that is no step's reactant has seldom had such a start.", "Of 161 random states and tops on covered faces, a search twice as long from another seed found one lower by over 0.1 eV for 29 (18%), by 1.12 eV at most, and only a higher one for 25. It found one for 1 of the 2 that had none.", "In 14 random cases with no spin in the narrower cells, VASP's r²SCAN+rVV10 gave the saddles' heights over their two ends within 0.008 eV of this program's on average (1.0% of their mean size), and 0.04 eV at worst."], "search": "The learned potential PET-MAD relaxed 56 starts, and then 32 changes to the lowest. The starts brought the free molecule down onto the layer or into a hole in it, or took its poses from the clean face, so a lower form may lie behind a barrier. Some were set aside, as it bonded to a spectator (24 starts); one of the slab's atoms left its site (6 starts); two spectators came within bonding distance (1 start). Another learned potential relaxed the lowest again. DFT relaxed 5 of the proposed structures.", "reaction": "AlI3(g) → AlI3*", "its_energy_eV": {"clean": {"rev-vdW-DF2": -2.43, "r²SCAN+rVV10": -2.47, "optB88-vdW": -2.38, "RPBE": -1.36}}, "in_rev-vdW-DF2": {"bonded": "Al to 4 Al and 1 Ti; I to 1 Al (×2)", "bonded_on_the_clean_face": "Al to 4 Al and 1 Ti; I to 1 Al (×3)", "bonds_to_the_slab_Å": {"Al1–Ti(s)": [2.86], "Al1–Al(s)": [2.95, 2.97, 3.02, 3.12], "I2–Al(s)": [3.13], "I3–Al(s)": [2.75]}, "own_bonds_Å": {"Al1–I2": 2.67, "Al1–I3": 2.79, "Al1–I4": 2.61}, "bader_charge_e": -0.78, "bader_charges_e": {"Al1": 1.16, "I2": -0.62, "I3": -0.65, "I4": -0.66}, "work_function_eV": {"the_layer_alone": 5.03, "with_it": 5.13}, "to_the_nearest_spectators_Å": ["I3–I(l) 3.50", "I2–I(l) 3.61", "I3–I(l) 3.66"], "structure_Å": "Al1 0.00 0.00 1.49; I2 2.33 0.85 2.48; I3 0.63 -2.49 2.57; I4 -1.45 0.59 3.57; Ti(s) -0.13 0.08 -1.37; Al(s) -1.42 -1.98 -0.30; Al(s) 1.26 2.12 -0.17; Al(s) 1.23 -2.17 -0.09; Al(s) -1.44 2.12 -0.30; I(l) 2.47 -5.29 1.56; I(l) 1.33 4.19 1.53; I(l) -2.83 -3.16 1.57"}, "doubts": ["Some of these results are doubtful; see the notes after them."], "notes_on_the_results": {"doubts": ["In rev-vdW-DF2 3 of 5 starts of AlI3* didn't stay as they were. The lowest of those bonded to a spectator, or changed or pushed off one, 1.39 eV below the given state, which may be short-lived.", "On PET-MAD 8 of 56 starts of AlI3* broke up, so it may split where it reaches the slab, as most of those starts put it in a ready hole in the layer. Its state is only the lowest that stayed whole.", "In rev-vdW-DF2 1 of 4 starts of AlI3* on the clean face didn't stay as they were. The lowest of those became AlI2* + I*, 0.07 eV below the given state, which may be short-lived.", "On PET-MAD 12 of 112 starts of AlI3* on the clean face broke up, so it may split as it lands. Its state is only the lowest that stayed whole."]}, "run_times": ["a search for a fragment's layers with the learned potential PET-MAD (102 atoms): 2,331 s on 16 vCPUs (AMD EPYC).", "anneals by molecular dynamics, and relaxations with a learned potential, and not DFT (93 atoms): 126 s on one shared H100.", "relaxations with a learned potential, and not DFT, 2 runs (93 to 97 atoms): 2 to 3 s each on one shared H100.", "rev-vdW-DF2 relaxation of a slab in our DFT code, 10 runs (93 to 97 atoms): 68 to 971 s each on 16 vCPUs (AMD EPYC, Intel Xeon).", "rev-vdW-DF2 single point on a slab in our DFT code, with a search for lower electronic states, 4 runs (93 to 97 atoms): 39 to 720 s each on 16 vCPUs (AMD EPYC, Intel Xeon).", "a search for a fragment's poses with the learned potential PET-MAD (88 atoms): 531 s on 16 vCPUs (AMD EPYC).", "a search for a fragment's poses among spectators with the learned potential PET-MAD (97 atoms): 400 s on 16 vCPUs (AMD EPYC).", "r²SCAN+rVV10 single point on a slab in our DFT code, with a search for lower electronic states, 2 runs (93 to 97 atoms): 123 to 134 s each on 16 vCPUs (AMD EPYC).", "optB88-vdW single point on a slab in our DFT code, with a search for lower electronic states, 2 runs (93 to 97 atoms): 44 to 45 s each on 16 vCPUs (AMD EPYC).", "RPBE single point on a slab in our DFT code, with a search for lower electronic states, 2 runs (93 to 97 atoms): 65 to 75 s each on 16 vCPUs (Intel Xeon).", "rev-vdW-DF2 force constants of an adsorbate by finite differences in our DFT code (97 atoms): 330 s on 16 vCPUs (AMD EPYC)."]}